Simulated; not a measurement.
{"formula": "CaPtAuAl2", "space_group": "P4/nmm", "property": "orbital make-up of the electronic states", "method": {"name": "r²SCAN, with Löwdin's projections of the states", "program": "our DFT code", "known_error": "In our tests on 61 crystals, our DFT code and VASP agreed within 0.05 eV on a centre and 1 point on a share nine times in ten, but another choice of orbitals often changes a share by 10 to 60% of itself, and typically moves a centre by 0.1 eV, or by 0.3 for an early metal's d and 0.7 for a metal's p."}, "notes": ["Our DFT code projects the states on free atoms' orbitals, made orthogonal by Löwdin's method, and our own script averages over energy, so counts and shares are approximate.", "A shell's centre is the mean energy of the middle 80% of its filled states, over all its element's atoms, and its marks are the means around their 10% and 90% points. Its count includes its share of the bonds, so a formally empty shell has one too.", "Energies are from the Fermi level, and states are counted down to −12 eV, or −17 for Al 3p. A shell may have gaps between its marks, so its centre is a mean and needn't be a level. Weight in a distant band can pull a mark far out, and the centre too.", "Densities of states are of both spins, and are converged to about 5%, except beside narrow peaks and in dips. Those at the Fermi level are averaged over about 0.1 eV, so beside a steep edge they take in its tail.", "The rest of the states lies in shells that aren't named, such as most elements' outer s, or in no orbital, as between the atoms. Most metals' empty p shells aren't projected on, so their neighbours' counts and shares take in part of that weight.", "The empty d shell of Ca is projected on for the shares, and not for the counts.", "The d shell of Ca is wide enough to take in part of the neighbours' states, so its weight at the Fermi level can be too high.", "These states are calculated without spin–orbit coupling, which would split Au 5d and Pt 5d."], "structure": {"origin_choice": 2, "cell": {"a": 4.362, "c": 10.232}, "sites": [["Ca", "2c", 0.25, 0.25, 0.2517], ["Pt", "2c", 0.25, 0.25, 0.6259], ["Au", "2a", 0.75, 0.25, 0], ["Al", "2b", 0.75, 0.25, 0.5], ["Al", "2c", 0.25, 0.25, 0.8647]], "relaxed_in": "r²SCAN", "starting_structure": "a calculated one from the Open Quantum Materials Database"}, "values": {"filled_shells": {"Pt 5d": {"electrons_per_atom": 9.2, "centre_eV": -3.9, "lower_mark_eV": -5.2, "upper_mark_eV": -2.6}, "Au 5d": {"electrons_per_atom": 9.7, "centre_eV": -5.42, "lower_mark_eV": -6.8, "upper_mark_eV": -4.0}, "Al 3p": {"electrons_per_atom": 2.4, "centre_eV": -3.36, "lower_mark_eV": -6.9, "upper_mark_eV": -0.4}}, "states_at_the_fermi_level_per_eV_per_atom": 0.51, "mean_states_per_eV_per_atom_in_ranges_from_the_fermi_level": {"−1.5 to 0 eV": 0.38, "−0.3 to 0 eV": 0.46, "0 to 0.3 eV": 0.51, "0 to 1.5 eV": 0.4}, "shares_at_the_fermi_level_percent": {"Al 3p": 48, "Ca 3d": 21, "Pt 5d": 10, "Au 5d": 4, "the rest": 17}, "states_at_the_fermi_level_per_eV_per_atom_of_its_element": {"Ca 3d": 0.53, "Pt 5d": 0.26, "Au 5d": 0.1, "Al 3p": 0.61}}, "ground_state": {"method": "r²SCAN", "program": "our DFT code", "energy_above_hull_meV_per_atom": 38, "magnetic_order": "none"}, "notes_on_the_results": {"notes": ["Within 1.5 eV of the Fermi level the density of states, per eV and atom and averaged over about 0.1 eV, is highest (0.52) at +0.10 eV. Within 1.5 eV of the Fermi level it is lowest (0.28) at the lower end of that range."]}, "run_times": {"this_property": ["Our DFT code, r²SCAN single point with density of states, 2 runs (10 atoms, 256 k-points, 1,575-point k-mesh for the density of states): 11 to 14 s each on 16 vCPUs (AMD EPYC).", "Of these, the runs added for the analysis of the shells (methods run: r²SCAN) used 2.9 vCPU-minutes.", "Of these, the runs added for the analysis of the Fermi level (methods run: r²SCAN) used 3.7 vCPU-minutes.", "A calculation may also rest on runs that weren't added for it."]}}